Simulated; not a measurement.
{"formula": "LaNi2Ga2", "space_group": "I4/mmm", "property": "electric field gradients and quadrupole couplings", "method": {"name": "r²SCAN", "program": "our DFT code", "known_error": "In our tests on 74 crystals, 83 quadrupole couplings of various elements lay typically 10% from the measured ones, and within 25% four times in five, though small ones can be far off."}, "notes": ["The gradients are for atoms at rest. Vzz is the tensor's principal value of largest size. A coupling is the size of eQVzz/h, for the isotope's tabulated quadrupole moment Q (Stone, IAEA, INDC(NDS)-0833, 2021).", "The gradient at Ni is less sure than the known error says. In our repeats of gradients over 0.3 × 10²¹ V/m² that passed our other checks, our DFT code's and VASP's sizes differed by over a quarter at 17 of 48 sites of Ni and 12 of 44 of Ir, against 4% of all others."], "caution": "Some of these results are doubtful; see the notes after them.", "values": {"sites": {"La": {"Vzz_1e21_V_per_m2": -9.24, "asymmetry": 0.0, "isotope": "139La", "quadrupole_coupling_size_MHz": 46.0, "highest_NQR_line_MHz": 9.87}, "Ni": {"Vzz_1e21_V_per_m2": 0.32, "asymmetry": 0.0, "isotope": "61Ni", "quadrupole_coupling_size_MHz": 1.25, "highest_NQR_line_MHz": 0.623}, "Ga": {"Vzz_1e21_V_per_m2": 4.37, "asymmetry": 0.0, "Vzz_axis": "along c", "isotope": "69Ga", "quadrupole_coupling_size_MHz": 18.1, "highest_NQR_line_MHz": 9.03}}}, "structure": {"cell": {"a": 4.222, "c": 9.895}, "sites": [["La", "2a", 0, 0, 0], ["Ni", "4d", 0, 0.5, 0.25], ["Ga", "4e", 0, 0, 0.36]], "relaxed_in": "r²SCAN", "starting_structure": "a calculated one from the Open Quantum Materials Database"}, "ground_state": {"method": "r²SCAN", "program": "our DFT code", "energy_above_hull_meV_per_atom": 27, "magnetic_order": "none"}, "notes_on_the_results": {"notes": ["By Löwdin's projections, Ga's p orbital along the axis of Vzz holds 0.78 electrons, and the two across it 0.85 each on average. These counts move charge from anions to cations, so they compare only between sites with like neighbours, and to about 0.03 electron. In our tests an imbalance of under 0.2 electron followed the gradient poorly.", "At La and Ni, a coarser mesh of k-points may change the gradient by up to a quarter, or by 0.04 × 10²¹ V/m² where it is small.", "The remaining notes are on the crystal's structure and ground state.", "Another structure of this formula, one built by analogy with a form of LaPd₂Ga₂, in space group P4/nmm, lies 17 meV per atom below the crystal."]}, "run_times": {"this_property": ["Our DFT code, r²SCAN single point with electric field gradients, 2 runs (5 atoms): 27 s (2,025 k-points) and 50 s (4,500 k-points) on 4 vCPUs (Intel Xeon).", "Our DFT code, r²SCAN single point (5 atoms, 972 k-points): 19 s on 4 vCPUs (Intel Xeon).", "Together these used 6.4 vCPU-minutes."]}}